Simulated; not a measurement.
{"formula": "C10H8MnN14", "space_group": "P-1", "property": "refractive index and optical absorption", "method": {"name": "r²SCAN+rVV10 by independent particles, moved to HSE06's gap, without excitons, local fields, phonons or spin–orbit coupling", "program": "dft", "known_error": "We have no test on magnets, and in our tests on 54 other crystals with direct gaps over 1.2 eV, it missed the refractive index measured below the gap by 3% on average."}, "notes": ["In a magnet one shift for all transitions is crude, and those within an ion's own shell, which colour many such crystals, are missing. Local fields would lower the index and the absorption most for light polarised perpendicular to its chains.", "The onsets share the error of HSE06's gap. We have no test on such magnets, and in our tests on 44 magnetic insulators of 3d metals HSE06 missed the measured gap by 0.7 eV on average.", "The remaining notes are on the crystal's structure and ground state.", "r²SCAN makes azides too stable beside N₂. So an azide can seem stable though the real one would release energy by giving off N₂.", "Without a U, the gap in r²SCAN+rVV10 of a compound with moments on an open d shell can be several times too narrow.", "r²SCAN+rVV10 can choose the wrong magnetic order, or give one to a crystal that really has none."], "values": {"refractive_index_at_long_wavelengths": 1.87, "electronic_permittivity": 3.51, "refractive_index_at_589_nm": 1.94, "refractive_index_at_589_nm_by_polarisation": {"at 28° from b": 1.64, "at 22° from c": 1.96, "at 16° from a": 2.18}, "birefringence_at_long_wavelengths": 0.484, "birefringence_at_589_nm": 0.537, "abbe_number": 18, "onset_of_direct_absorption_at_1_per_μm_eV": 2.92, "onset_above_band_gap_eV": 0.08, "onset_of_direct_absorption_at_10_per_μm_eV": 4.58, "direct_absorption_at_589_nm_per_μm": 0, "efficiency_of_an_ideal_solar_cell_0.5_μm_thick_by_direct_absorption_percent": 3.6}, "structure": {"cell": {"a": 8.172, "b": 8.155, "c": 11.838, "alpha": 83.24, "beta": 69.85, "gamma": 79.85}, "sites": [["Mn", "2i", 0.0374, 0.2966, 0.4802], ["C", "2i", 0.217, 0.7923, 0.2589], ["C", "2i", 0.2894, 0.3306, 0.2154], ["C", "2i", 0.3577, 0.7609, 0.3993], ["C", "2i", 0.3579, 0.8527, 0.1709], ["C", "2i", 0.3993, 0.6699, 0.8611], ["C", "2i", 0.3985, 0.6965, 0.7424], ["C", "2i", 0.4408, 0.3433, 0.118], ["C", "2i", 0.4426, 0.2922, 0.3487], ["C", "2i", 0.4953, 0.1326, 0.7988], ["C", "2i", 0.495, 0.1795, 0.6815], ["N", "2i", 0.0367, 0.315, 0.0478], ["N", "2i", 0.0428, 0.843, 0.6347], ["N", "2i", 0.0921, 0.0348, 0.8639], ["N", "2i", 0.0951, 0.4718, 0.5834], ["N", "2i", 0.105, 0.9669, 0.6022], ["N", "2i", 0.1133, 0.4424, 0.6803], ["N", "2i", 0.1043, 0.673, 0.9488], ["N", "2i", 0.1313, 0.4137, 0.7736], ["N", "2i", 0.1678, 0.0907, 0.57], ["N", "2i", 0.2144, 0.7478, 0.3722], ["N", "2i", 0.2223, 0.0566, 0.8687], ["N", "2i", 0.2493, 0.6584, 0.9629], ["N", "2i", 0.2884, 0.3058, 0.3295], ["N", "2i", 0.3558, 0.0701, 0.8905], ["H", "2i", 0.1003, 0.7807, 0.2386], ["H", "2i", 0.1637, 0.3387, 0.2019], ["H", "2i", 0.2773, 0.7086, 0.7217], ["H", "2i", 0.3539, 0.89, 0.081], ["H", "2i", 0.3508, 0.7219, 0.4914], ["H", "2i", 0.3841, 0.1685, 0.6539], ["H", "2i", 0.4351, 0.3621, 0.0273], ["H", "2i", 0.4359, 0.2704, 0.4422]], "relaxed_in": "r²SCAN+rVV10", "starting_structure": "a measured one from the Crystallography Open Database"}, "ground_state": {"method": "r²SCAN+rVV10", "program": "dft", "energy_above_hull_meV_per_atom": 376, "magnetic_order": "antiferromagnetic"}, "notes_on_the_results": {"notes": ["Every transition is moved up by 1.23 eV, which makes the least direct gap 2.85 eV, as in HSE06. That is also its band gap, to within 0.02 eV.", "The transition across r²SCAN+rVV10's least direct gap is forbidden or nearly so: its Kane energy 2|p|²/m is under 0.01 eV. The first transition at that point whose mean Kane energy is 1 eV or more lies 2.20 eV higher.", "Some polarisation reaches 1 per μm at 2.88 eV, and each has done so by 3.05 eV. But they don't all reach it at once until 4.16 eV.", "Up to 10 eV, the mean ε₂, smoothed by 0.1 eV, has peaks of 6.4 at 5.3 eV, 4.9 at 6.9 eV, 4.6 at 7.4 eV and 2.3 at 8.7 eV.", "Sunlight (AM1.5G) offers 2.8 mA/cm² above the band gap of 2.84 eV, of which a film 500 nm thick on a mirror, with no reflection at its front, absorbs 1.6. With only the radiative loss of a perfect absorber with that gap, a film's efficiency would be 3.6%."]}, "run_times": {"this_property": ["HSE06 single point with band energies (132 atoms, 4 k-points, bands at 2 k-points, spin-polarised): 2.5 min on 32 vCPUs (AMD EPYC).", "r²SCAN+rVV10 single point with independent-particle optics (132 atoms, 30 k-points, 623 bands, k·p interpolation between the k-points, spin-polarised): 6.6 min on 16 vCPUs (AMD EPYC).", "r²SCAN+rVV10 single point with independent-particle optics (132 atoms, 30 k-points, 1 k-point for the optics, 194 empty bands, spin-polarised): 13 min on 16 vCPUs (AMD EPYC).", "Together these used 6.5 vCPU-hours."]}}